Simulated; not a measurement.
{"material": "amorphous SiO₂/largely crystalline HfO₂ with an oxide layer of 75% Gd and 25% Ra", "family": "dipole layers between amorphous silica and largely crystalline hafnia", "design": {"dopant": "Gd", "codopant": "Ra", "share": 25}, "added_cations_1e14_per_cm2": {"Gd": 5.44, "Ra": 1.81}, "method": "Learned potentials made this structure. NEP89 quenched the two films, and PET-MAD relaxed them, and then, with every mass set to 25 u, melted the middle of the stack at 5000 K, held it at 3200 K for 4.5 ps, cooled it to 1400 K in 9 ps and then to 100 K, and relaxed it. r²SCAN in VASP at 420 eV (PAW, Γ point, dipole correction) then relaxed it for up to 12 steps, towards 0.12 eV/Å. Atoms tagged 0 stayed where the potentials put them, and those tagged 2 moved as one body. A threshold shift is the vacuum step of a blank, which is the same stack with a layer of HfO₂, less this stack's. The learned potential is poor for open 4f shells, so it melted Y in place of Gd, and only the DFT relaxation tells the two apart. There Gd is trivalent, with its 4f electrons held in the core, so their levels are left out of the gap. Our DFT code has no PAW file of Eu, Gd or Yb with 4f in the core, so VASP calculated these cells. The undoped ones are our DFT code's.", "check_against_measurements": "This method missed its check: for six elements, differences between mean shifts were 0.32 V off, where 0.25 was allowed and predicting no change gives 0.44. That supports a large change's direction, and not its size. The other quantities are unchecked. Measured with Gd alone, in other stacks: about −0.35 V from a cap of unknown dose, though +0.11 V without the gate's silicon overlayer (Caraveo-Frescas et al., Applied Physics Letters, 2012). No measured shift was compared for Ra.", "limits": "There is no silicon channel, gate metal or fixed charge, and the layer was put at the interface by hand. The potentials have no explicit long-range electrostatics. PET-MAD's energies favour large dipoles more than r²SCAN's do, so it probably exaggerates differences between layers. The slab's free faces can set its gap. The melt's height is fixed by an assumed volume for each oxide, which the added thickness mostly repeats.", "note": "This is one small glass. Its step scatters from glass to glass by 0.6 to 1.2 V, depending on the layer, so only the mean of many is a prediction. A state's shares are of its weight inside VASP's PAW spheres, and another division would give other shares.", "zero_of_the_shifts": "The blank only adds HfO₂ to HfO₂, which should shift nothing, yet its vacuum step lies 0.26 ± 0.05 V from that of the stack with no layer, for an unknown cause. So the zero of these shifts is unsure by about that much, and those from the blank were mostly more negative than the measured ones.", "threshold_shift_of_all_cells_V": {"mean": -0.665, "standard_error": 0.073, "cells": 128, "mean_from_the_stack_with_no_layer": -0.4}, "r2SCAN": {"vacuum_step_hafnia_less_silica_eV": -2.063, "slab_gap_eV": 3.161, "highest_filled_state_shares": {"Si": 0.0, "O": 0.91, "Hf": 0.01, "Gd": 0.03, "Ra": 0.04}, "lowest_empty_state_shares": {"Si": 0.0, "O": 0.14, "Hf": 0.85, "Gd": 0.01, "Ra": 0.0}, "threshold_shift_V": 0.462, "largest_force_left_eV_per_angstrom": 0.36, "dopants": {"Gd": {"effective_coordination_number": 5.09, "oxygen_bond_angstrom": 2.276, "share_of_its_oxygens_on_Si": 0.29, "share_of_its_oxygens_on_Hf": 0.75}, "Ra": {"effective_coordination_number": 6.5, "oxygen_bond_angstrom": 2.827, "share_of_its_oxygens_on_Si": 0.23, "share_of_its_oxygens_on_Hf": 0.85}}, "Si_O_Si_bridges": 43, "oxygens_on_one_Si": 10, "O_O_bonds": 0}, "structure_from_the_learned_potentials": {"cell_angstrom": [10.5, 10.5, 29.0], "elements": "Si Si Si Si O Si O O O O O O O O Si O Si O O O O Si Si O Si O Si Si O Si O Si O O Si O O Si Si O Si O O O Si O Si O O O O O O O O Si O O O Si O O O O O O Si O O O Si O O O O Hf Hf Hf O O Hf O Hf O Hf O O Hf O O Hf Hf O O Hf Hf O O Hf Hf O O O O Hf O O Hf O Hf O O Hf O O O O O O O Hf O O O O Hf Hf O O O O O Hf Hf O O O O O O O O Hf Hf Gd Gd O O O O Gd Gd Ra O O Gd O Gd O O O O Ra", "tags": "1011010101001010100110011001000000101001000111001101111100101101010111101222222221111221111221211111112211122121212122121112112122111222121222221111111111111111111", "positions_angstrom": [[2.896, 9.94, 11.557], [0.029, 0.477, 6.057], [2.492, 3.18, 13.434], [1.324, 1.059, 9.684], [0.359, 4.674, 5.417], [9.326, 2.533, 10.802], [9.82, 3.483, 7.439], [8.974, 9.106, 12.214], [0.684, 6.24, 7.627], [9.95, 7.423, 15.585], [0.181, 1.954, 5.405], [3.672, 9.9, 7.709], [0.115, 7.333, 9.932], [10.15, 7.222, 5.428], [4.611, 3.852, 9.357], [7.643, 7.976, 5.506], [10.373, 6.004, 8.998], [6.54, 6.491, 7.304], [8.519, 3.264, 5.137], [4.05, 9.797, 10.359], [1.788, 8.768, 11.608], [5.299, 6.483, 8.316], [2.772, 0.63, 7.107], [1.746, 3.976, 12.196], [8.198, 10.194, 11.316], [7.267, 3.893, 7.359], [9.726, 9.904, 8.577], [1.928, 4.736, 10.791], [4.418, 3.445, 7.808], [9.18, 8.419, 5.933], [9.658, 9.838, 5.257], [4.358, 3.107, 6.238], [4.987, 6.878, 5.226], [2.139, 1.494, 8.335], [8.88, 4.309, 13.283], [1.559, 10.446, 6.265], [3.823, 10.102, 12.836], [0.732, 6.16, 5.997], [6.57, 6.749, 5.716], [5.183, 7.987, 8.914], [3.713, 6.039, 5.888], [9.44, 8.628, 7.552], [3.912, 6.239, 7.492], [5.362, 2.708, 10.16], [3.882, 8.93, 8.982], [0.571, 4.805, 9.868], [8.556, 4.02, 8.314], [9.779, 0.637, 7.501], [8.731, 1.25, 11.585], [8.884, 5.966, 13.398], [2.232, 6.563, 5.495], [0.236, 2.146, 10.12], [5.397, 5.305, 9.414], [6.392, 7.024, 13.263], [8.375, 3.118, 9.636], [7.242, 5.897, 13.937], [7.074, 5.351, 5.066], [8.817, 5.601, 8.637], [7.22, 4.262, 13.498], [9.993, 3.36, 5.828], [3.109, 4.054, 9.956], [2.243, 0.85, 11.027], [3.708, 4.437, 5.54], [0.634, 10.098, 9.378], [3.584, 1.677, 6.149], [9.444, 3.687, 11.933], [7.146, 3.866, 5.734], [2.257, 6.295, 11.119], [2.542, 8.055, 9.188], [8.537, 9.97, 9.699], [1.633, 7.628, 10.454], [5.812, 2.971, 5.504], [0.235, 3.142, 19.592], [0.762, 6.761, 23.881], [7.765, 6.76, 23.874], [4.264, 0.142, 22.404], [6.014, 2.806, 23.504], [7.764, 0.144, 22.406], [6.014, 4.277, 22.112], [9.516, 6.805, 21.919], [9.513, 2.806, 23.511], [0.296, 1.832, 16.816], [4.502, 7.929, 17.231], [4.25, 5.574, 20.24], [2.551, 10.036, 19.462], [6.015, 6.804, 21.919], [9.515, 4.277, 22.12], [4.544, 4.495, 18.061], [4.325, 0.12, 20.285], [4.692, 8.093, 19.607], [10.214, 1.622, 14.986], [7.765, 5.391, 22.401], [7.76, 3.954, 23.932], [1.982, 1.257, 18.709], [0.764, 5.393, 22.407], [7.022, 0.053, 16.413], [8.215, 1.518, 15.743], [4.7, 3.136, 19.508], [9.352, 8.628, 14.133], [6.164, 6.661, 19.865], [2.767, 4.097, 14.715], [7.685, 5.174, 20.204], [2.511, 1.557, 21.922], [2.513, 9.53, 22.12], [9.53, 4.823, 19.305], [0.489, 0.026, 20.248], [5.656, 3.443, 16.872], [0.762, 0.144, 22.407], [6.016, 1.554, 21.921], [6.087, 9.723, 19.471], [2.51, 6.808, 21.923], [8.474, 2.738, 18.586], [4.264, 5.392, 22.403], [6.399, 8.81, 17.544], [4.266, 6.758, 23.877], [6.653, 10.254, 11.84], [9.513, 9.528, 22.115], [4.265, 3.951, 23.93], [1.404, 8.308, 19.649], [6.015, 9.526, 22.115], [9.642, 8.772, 19.797], [7.49, 8.185, 19.918], [9.314, 9.944, 18.264], [0.763, 1.511, 23.882], [6.21, 0.796, 18.168], [10.207, 1.418, 18.676], [2.514, 2.806, 23.507], [9.17, 5.012, 17.387], [7.762, 9.202, 23.932], [0.761, 9.204, 23.932], [5.859, 6.174, 17.95], [4.354, 7.928, 15.344], [2.507, 6.673, 19.762], [2.513, 8.056, 23.508], [4.265, 9.201, 23.931], [0.764, 3.954, 23.934], [0.998, 5.444, 20.182], [7.764, 1.511, 23.881], [3.356, 9.515, 17.724], [4.263, 1.509, 23.876], [2.514, 4.278, 22.118], [9.513, 1.557, 21.925], [6.014, 8.054, 23.504], [9.513, 8.055, 23.505], [6.678, 2.309, 19.784], [2.421, 3.038, 19.908], [7.283, 5.832, 15.553], [7.696, 8.966, 15.17], [7.596, 0.28, 20.343], [5.554, 0.2, 15.226], [7.749, 3.649, 16.351], [5.516, 8.926, 13.822], [1.249, 5.457, 16.058], [10.312, 10.21, 14.584], [3.154, 6.49, 17.847], [8.314, 7.202, 16.957], [9.52, 3.604, 14.595], [5.097, 1.36, 11.711], [3.863, 2.449, 13.019], [9.603, 6.997, 18.876], [1.391, 2.056, 13.988], [2.688, 3.897, 17.898], [3.41, 1.56, 16.131]]}, "structure_after_r2SCAN": {"cell_angstrom": [10.5, 10.5, 29.0], "elements": "Si Si Si Si O Si O O O O O O O O Si O Si O O O O Si Si O Si O Si Si O Si O Si O O Si O O Si Si O Si O O O Si O Si O O O O O O O O Si O O O Si O O O O O O Si O O O Si O O O O Hf Hf Hf O O Hf O Hf O Hf O O Hf O O Hf Hf O O Hf Hf O O Hf Hf O O O O Hf O O Hf O Hf O O Hf O O O O O O O Hf O O O O Hf Hf O O O O O Hf Hf O O O O O O O O Hf Hf Gd Gd O O O O Gd Gd Ra O O Gd O Gd O O O O Ra", "tags": "1011010101001010100110011001000000101001000111001101111100101101010111101222222221111221111221211111112211122121212122121112112122111222121222221111111111111111111", "positions_angstrom": [[2.955, 10.027, 11.545], [0.029, 0.477, 6.057], [2.684, 3.434, 13.418], [1.318, 1.075, 9.685], [0.359, 4.674, 5.417], [9.317, 2.566, 10.796], [9.82, 3.483, 7.439], [9.12, 9.197, 12.107], [0.684, 6.24, 7.627], [10.225, 7.833, 15.424], [0.181, 1.954, 5.405], [3.672, 9.9, 7.709], [0.118, 7.373, 9.927], [10.15, 7.222, 5.428], [4.621, 3.87, 9.345], [7.643, 7.976, 5.506], [10.37, 6.031, 9.002], [6.54, 6.491, 7.304], [8.519, 3.264, 5.137], [4.064, 9.838, 10.33], [1.848, 8.835, 11.612], [5.299, 6.483, 8.316], [2.772, 0.63, 7.107], [1.786, 4.006, 12.164], [8.228, 10.214, 11.253], [7.267, 3.893, 7.359], [9.726, 9.904, 8.577], [1.946, 4.79, 10.776], [4.418, 3.445, 7.808], [9.18, 8.419, 5.933], [9.658, 9.838, 5.257], [4.358, 3.107, 6.238], [4.987, 6.878, 5.226], [2.139, 1.494, 8.335], [9.104, 4.51, 13.248], [1.559, 10.446, 6.265], [3.906, 10.223, 12.801], [0.732, 6.16, 5.997], [6.57, 6.749, 5.716], [5.184, 7.988, 8.916], [3.713, 6.039, 5.888], [9.44, 8.628, 7.552], [3.912, 6.239, 7.492], [5.375, 2.713, 10.126], [3.89, 8.939, 8.984], [0.578, 4.838, 9.871], [8.556, 4.02, 8.314], [9.779, 0.637, 7.501], [8.634, 1.303, 11.532], [9.081, 6.161, 13.181], [2.232, 6.563, 5.495], [0.21, 2.146, 10.11], [5.428, 5.308, 9.41], [6.536, 7.174, 13.203], [8.358, 3.152, 9.646], [7.51, 6.159, 13.889], [7.074, 5.351, 5.066], [8.817, 5.601, 8.637], [7.477, 4.469, 13.679], [9.993, 3.36, 5.828], [3.132, 4.135, 9.933], [2.241, 0.9, 11.019], [3.708, 4.437, 5.54], [0.626, 10.107, 9.391], [3.584, 1.677, 6.149], [9.478, 3.692, 11.94], [7.146, 3.866, 5.734], [2.235, 6.349, 11.155], [2.548, 8.069, 9.196], [8.506, 9.994, 9.644], [1.633, 7.683, 10.469], [5.812, 2.971, 5.504], [0.539, 3.665, 19.518], [1.128, 7.327, 23.801], [8.131, 7.327, 23.794], [4.631, 0.708, 22.323], [6.38, 3.372, 23.424], [8.13, 0.71, 22.325], [6.38, 4.843, 22.031], [9.883, 7.372, 21.838], [9.88, 3.372, 23.43], [0.566, 2.152, 16.818], [4.839, 8.41, 17.221], [4.618, 6.163, 20.2], [2.917, 10.584, 19.402], [6.382, 7.371, 21.838], [9.881, 4.843, 22.04], [4.863, 5.062, 18.026], [4.703, 0.668, 20.206], [5.084, 8.641, 19.541], [10.486, 1.99, 14.997], [8.131, 5.958, 22.321], [8.126, 4.52, 23.851], [2.326, 1.782, 18.685], [1.131, 5.96, 22.326], [7.23, 0.478, 16.226], [8.47, 1.92, 15.659], [4.997, 3.767, 19.509], [9.57, 9.024, 14.031], [6.538, 7.198, 19.8], [3.024, 4.501, 14.553], [8.056, 5.738, 20.133], [2.877, 2.123, 21.841], [2.879, 10.096, 22.04], [9.908, 5.364, 19.235], [0.854, 0.549, 20.218], [6.048, 3.954, 16.972], [1.128, 0.71, 22.326], [6.382, 2.12, 21.841], [6.461, 10.253, 19.374], [2.877, 7.374, 21.843], [8.82, 3.211, 18.494], [4.63, 5.959, 22.322], [6.72, 9.313, 17.458], [4.632, 7.325, 23.796], [6.704, 10.185, 11.796], [9.879, 10.094, 22.035], [4.631, 4.518, 23.849], [1.776, 8.852, 19.58], [6.381, 10.092, 22.034], [10.028, 9.263, 19.757], [7.856, 8.715, 19.819], [9.699, 10.408, 18.25], [1.13, 2.078, 23.801], [6.512, 1.271, 18.022], [10.511, 1.904, 18.674], [2.88, 3.372, 23.426], [9.574, 5.514, 17.336], [8.129, 9.769, 23.851], [1.127, 9.77, 23.852], [6.207, 6.72, 17.899], [4.579, 8.171, 15.373], [2.859, 7.224, 19.722], [2.879, 8.622, 23.428], [4.631, 9.767, 23.85], [1.13, 4.52, 23.854], [1.385, 5.96, 20.126], [8.13, 2.077, 23.8], [3.701, 10.026, 17.685], [4.63, 2.076, 23.795], [2.88, 4.845, 22.037], [9.88, 2.123, 21.844], [6.381, 8.621, 23.424], [9.879, 8.621, 23.424], [6.96, 2.836, 19.613], [2.731, 3.614, 19.834], [7.677, 6.268, 15.498], [7.935, 9.359, 15.084], [7.938, 0.828, 20.26], [5.77, 0.563, 15.036], [8.124, 4.092, 16.32], [5.684, 9.113, 13.755], [1.717, 6.112, 15.878], [10.464, 10.643, 14.375], [3.513, 6.998, 17.855], [8.659, 7.675, 16.918], [9.9, 3.949, 14.54], [5.273, 1.493, 11.81], [4.039, 2.687, 12.984], [10.0, 7.488, 18.865], [1.717, 2.304, 14.131], [3.047, 4.421, 17.775], [3.718, 2.096, 16.154]]}, "run_times": ["melt and quench of 2 cells with the learned potential PET-MAD, 64 runs (163 atoms): 2,218 to 5,334 s each on 4 vCPUs (AMD EPYC, Intel Xeon).", "r²SCAN relaxation in VASP, 128 runs (163 atoms): 1,166 to 4,806 s each on 16 vCPUs (AMD EPYC, Intel Xeon).", "HSE06 single point in VASP, 4 runs (163 atoms): 1,309 to 2,585 s each on 16 vCPUs (AMD EPYC, Intel Xeon)."]}